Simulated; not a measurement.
{"formula": "Ti2FeGe2", "space_group": "C2/m", "property": "relaxed structure and formation energy", "method": {"name": "r²SCAN", "program": "dft", "known_error": "On magnetic metals in our tests, it missed measured formation enthalpies by 0.08 eV per atom and volumes by 2% on average. Its competing phases and elements may have used any of our builds. Put on one zero, their energies agreed within 0.13 meV per atom in nine of ten, but about one magnetic run in fifty ended in another state."}, "notes": ["A learned potential took the relaxation's first steps, and DFT finished it. No distortion of lower symmetry was looked for, except any that an order of spins or orbitals brings, so the crystal may be unstable against one.", "The hull is built from a list of measured and predicted phases of these elements, in the same method. Most of those were relaxed by a learned potential and then loosely by DFT, which in a few left the potential's cell as it was.", "In our tests the cohesive energies of 22 transition metals missed by 0.4 eV per atom on average, and a compound carries its elements' errors in proportion.", "The states at the Fermi level are averaged over about 0.1 eV.", "A label such as Ti1 counts that element's sites, in the structure's order.", "The formation energy is relative to ω-Ti (lower in r²SCAN than its usual form), ferromagnetic bcc Fe and diamond Ge.", "Our list of phases has no other structure of this formula, so none was compared.", "r²SCAN puts the magnetic metals Cr, Fe and Co too low in energy beside many of their compounds, so one that has been made can seem unstable, most of all where that element is among its competing phases. In our tests, the formation energies of CoSb, Co₂P, Zr₂Co, HfCo₂, FeGe, FeSi and Cr₃Si lay about 0.1 to 0.2 eV per atom above measured ones, but those of Pt's alloys with Cr or Fe (CrPt₃, FePt, FePt₃ and Fe₃Pt) lay about as far below.", "r²SCAN can give a metal moments that are too large, or that the real one lacks, and can choose the wrong order."], "caution": "Some of these results are doubtful; see the notes after them.", "structure": {"cell": {"a": 9.608, "b": 3.854, "c": 9.207, "beta": 117.35}, "sites": [["Ti", "4i", 0.0154, 0, 0.3353], ["Ti", "4i", 0.1779, 0, 0.0965], ["Fe", "4i", 0.2885, 0, 0.6339], ["Ge", "4i", 0.355, 0, 0.4121], ["Ge", "4i", 0.469, 0, 0.1199]], "relaxed_in": "r²SCAN", "before_relaxation": {"source": "a calculated one from the Alexandria database", "space_group": "C2/m", "cell": {"a": 9.599, "b": 3.866, "c": 9.156, "beta": 117.42}, "sites": [["Ti", "4i", 0.0166, 0, 0.3383], ["Ti", "4i", 0.1744, 0, 0.0973], ["Fe", "4i", 0.2846, 0, 0.6269], ["Ge", "4i", 0.3536, 0, 0.4102], ["Ge", "4i", 0.4704, 0, 0.1242]]}}, "values": {"formation_energy_eV_per_atom": -0.471, "energy_above_hull_meV_per_atom": 102, "cohesive_energy_eV_per_atom": 4.83, "band_gap_eV": 0.0, "states_at_fermi_level_per_eV_per_atom": 0.49, "unenhanced_sommerfeld_coefficient_mJ_per_K2_per_mol_of_atoms": 1.15, "density_g_per_cm3": 6.51, "volume_Å3_per_atom": 15.14, "magnetic_order": "antiferromagnetic", "kind_of_order_is_decided_in_this_method": true, "net_moment_μB_per_formula_unit": 0.0, "dimensions_of_bonding": 3, "is_polar": false, "nearest_neighbours_Å": {"Fe–Ge": 2.29, "Ti–Ge": 2.61, "Ti–Fe": 2.62}, "neighbours": {"Ti1": "4 Fe (2 at 2.62, 1 at 2.80 and 1 at 3.06 Å), 7 Ge at 2.65 to 3.00 Å and 2 Ti at 3.18 and 3.23 Å", "Ti2": "6 Ge at 2.61 to 2.86 Å, 2 Fe at 3.04 Å and 4 Ti (1 at 3.04, 1 at 3.23 and 2 at 3.32 Å)", "Fe": "4 Ge (2 at 2.29, 1 at 2.39 and 1 at 2.40 Å), 6 Ti at 2.62 to 3.06 Å and 2 Fe at 2.94 Å", "Ge1": "3 Fe (2 at 2.29 and 1 at 2.40 Å), 1 Ge at 2.50 Å and 6 Ti at 2.61 to 3.00 Å", "Ge2": "1 Fe at 2.39 Å, 1 Ge at 2.54 Å and 7 Ti at 2.65 to 2.86 Å"}, "lowest_mixture_of_other_formulas": [{"formula": "TiFeGe", "space_group": "Pnma", "share_of_atoms": 0.6, "formation_energy_eV_per_atom": -0.513, "structure_is_from": "our own calculations"}, {"formula": "Ti5Ge4", "space_group": "Pnma", "share_of_atoms": 0.36, "formation_energy_eV_per_atom": -0.737, "structure_is_from": "the Materials Project"}, {"formula": "Ge", "share_of_atoms": 0.04}], "energy_above_that_mixture_meV_per_atom": 102}, "notes_on_the_results": {"notes": ["In its magnetic order, a distortion strains the crystal by up to 0.3% and shifts atoms by up to 0.01 Å, which is averaged out in the structure that is given."]}, "run_times": {"relaxation_and_ground_state": ["The learned potential PET-OMat, first guess at the structure, which DFT may not use (10 atoms): 7 s on 4 vCPUs (AMD EPYC).", "r²SCAN single point, 2 runs (10 atoms): 13 s (240 k-points, light settings) and 15 s (64 k-points, spin-polarised) on 4 vCPUs (Intel Xeon).", "r²SCAN single point, 24 runs (spin-polarised): from 9 s (10 atoms, 240 k-points, light settings) to 52 s (20 atoms, 120 k-points, light settings) on 16 vCPUs, summing to 11 min.", "r²SCAN relaxation, 4 runs: from 14 s (10 atoms, 288 k-points, 7 steps) to 44 s (20 atoms, 140 k-points, spin-polarised, 5 steps) on 16 vCPUs, summing to 2.1 min.", "r²SCAN single point, 3 runs (10 atoms, 240 k-points, spin-polarised, light settings): 32 to 39 s each on 16 vCPUs (Intel Xeon), summing to 1.8 min.", "r²SCAN single point with band energies (20 atoms, 350 k-points, bands at 426 k-points, spin-polarised): 3.2 min on 16 vCPUs (Intel Xeon).", "Together these used 5.0 vCPU-hours."]}}